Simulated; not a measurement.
{"formula": "Ba2SnTe2F2", "space_group": "P-4m2", "property": "orbital make-up of the electronic states", "method": {"name": "r²SCAN+rVV10, with Löwdin's projections of the states", "program": "our DFT code", "known_error": "In our tests on 61 crystals, our DFT code and VASP agreed within 0.05 eV on a centre and 1 point on a share nine times in ten, but another choice of orbitals often changes a share by 10 to 60% of itself, and typically moves a centre by 0.1 eV, or by 0.3 for an early metal's d and 0.7 for a metal's p."}, "notes": ["Our DFT code projects the states on free atoms' orbitals, made orthogonal by Löwdin's method, and our own script averages over energy, so counts and shares are approximate.", "A shell's centre is the mean energy of the middle 80% of its filled states, over all its element's atoms, and its marks are the means around their 10% and 90% points. Its count includes its share of the bonds, so a formally empty shell has one too.", "What a shell has below the lowest energy that is counted, as in the 2s bands of N, O and F, is left out, so its count can be short.", "Energies are from the valence-band top, and states are counted down to −12 eV, or −17 for Ba 5p, Sn 5s and Te 5s. A shell may have gaps between its marks, so its centre is a mean and needn't be a level. Weight in a distant band can pull a mark far out, and the centre too.", "The shares of the highest filled and the lowest empty state are means over any states that are degenerate with them. Those within 0.3 eV can differ, since a flatter band nearby can outweigh that state.", "The rest of the states lies in shells that aren't named, such as most elements' outer s, or in no orbital, as between the atoms. Most metals' empty p shells aren't projected on, so their neighbours' counts and shares take in part of that weight.", "The empty d shell of Ba is projected on for the shares, and not for the counts.", "The d shell of Ba is wide enough to take in part of the neighbours' states, so its weight in the filled states can be too high.", "These states are calculated without spin–orbit coupling, which would split Ba 5p, Sn 5p and Te 5p.", "The remaining notes are on the crystal's structure and ground state.", "Without spin–orbit coupling, a narrow gap in r²SCAN+rVV10 of a compound of Sb, Te, Hg or Tl can be too wide as well as too narrow.", "With spin–orbit coupling a gap in r²SCAN+rVV10 is usually too narrow, so it needn't be nearer the real one than the gap without."], "structure": {"cell": {"a": 4.496, "c": 10.56}, "sites": [["Ba", "2g", 0, 0.5, 0.3661], ["Sn", "1a", 0, 0, 0], ["Te", "2g", 0, 0.5, 0.7986], ["F", "1c", 0.5, 0.5, 0.5], ["F", "1d", 0, 0, 0.5]], "relaxed_in": "r²SCAN+rVV10", "starting_structure": "a calculated one from the Open Quantum Materials Database"}, "values": {"filled_shells": {"Ba 5p": {"electrons_per_atom": 6.0, "centre_eV": -13.16, "lower_mark_eV": -13.4, "upper_mark_eV": -12.3}, "Sn 5s": {"electrons_per_atom": 2.0, "centre_eV": -5.87, "lower_mark_eV": -9.0, "upper_mark_eV": -0.3}, "Sn 5p": {"electrons_per_atom": 1.8, "centre_eV": -3.21, "lower_mark_eV": -9.0, "upper_mark_eV": -2.0}, "Te 5s": {"electrons_per_atom": 1.8, "centre_eV": -10.63, "lower_mark_eV": -11.2, "upper_mark_eV": -9.0}, "Te 5p": {"electrons_per_atom": 4.8, "centre_eV": -1.99, "lower_mark_eV": -3.8, "upper_mark_eV": -0.5}, "F 2p": {"electrons_per_atom": 5.7, "centre_eV": -5.62, "lower_mark_eV": -5.8, "upper_mark_eV": -5.3}}, "shares_within_0.3_eV_of_the_valence_band_top_percent": {"Te 5p": 62, "Sn 5s": 20, "Ba 5d": 9, "Te 5s": 2, "F 2p": 1, "Sn 5p": 1, "the rest": 5}, "shares_within_0.3_eV_of_the_conduction_band_bottom_percent": {"Sn 5p": 46, "Ba 5d": 22, "Te 5p": 17, "Te 5s": 6, "F 2p": 1, "the rest": 9}, "shares_of_the_highest_filled_state_percent": {"Te 5p": 67, "Sn 5s": 19, "Ba 5d": 7, "Te 5s": 2, "F 2p": 1, "the rest": 4}, "shares_of_the_lowest_empty_state_percent": {"Sn 5p": 42, "Ba 5d": 24, "Te 5p": 14, "Te 5s": 7, "F 2p": 3, "the rest": 11}}, "ground_state": {"method": "r²SCAN+rVV10", "program": "our DFT code", "energy_above_hull_meV_per_atom": 84, "magnetic_order": "none"}, "notes_on_the_results": {"notes": ["The highest energy at which Ba 5p holds most of the states is −12.93 eV, and the next band begins 1.70 eV above that."]}, "run_times": {"this_property": ["Our DFT code, r²SCAN+rVV10 single point with density of states, 2 runs (7 atoms, 108 k-points, 1,014-point k-mesh for the density of states): 16 to 18 s each on 16 vCPUs (AMD EPYC).", "Of these, the runs added for the analysis of the shells (methods run: r²SCAN+rVV10) used 4.3 vCPU-minutes.", "Of these, the runs added for the analysis of the band edges (methods run: r²SCAN+rVV10) used 4.8 vCPU-minutes.", "A calculation may also rest on runs that weren't added for it."]}}